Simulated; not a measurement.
{"formula": "Zr2PdCu", "space_group": "P4/mmm", "property": "plasma frequency and Fermi velocity", "method": {"name": "r²SCAN", "program": "The DFT code and BoltzTraP2 26.3.1", "known_error": "In our tests on 28 metals, its plasma frequencies missed the measured ones by 13% in the median and were mostly too high, most of all in the magnets Fe and FeSn, at 1.7 and 2.6 times the measured."}, "notes": ["BoltzTraP2 interpolated the bands from 356 irreducible k-points. The sums over the Fermi surface are at 300 K, without spin–orbit coupling. The plasma frequency is Drude's, unscreened. All electrons are taken to have one mean free path λ, which isn't calculated. Correlations that make electrons heavier are left out.", "These are the figures of the magnetic order that is given, and can change much with that order."], "caution": "The crystal's structure or ground state is in some doubt; see the notes after the results.", "structure": {"cell": {"a": 4.597, "c": 3.408}, "sites": [["Zr", "2e", 0, 0.5, 0.5], ["Pd", "1a", 0, 0, 0], ["Cu", "1c", 0.5, 0.5, 0]], "relaxed_in": "r²SCAN", "starting_structure": "a calculated one from the Alexandria database"}, "values": {"plasma_frequency_eV": 4.2, "rms_fermi_velocity_1e5_m_per_s": 3.49, "resistivity_times_mean_free_path_1e-16_ohm_m2": 11.1, "lowest_plasma_frequency_eV": 4.11, "highest_plasma_frequency_eV": 4.39, "resistivity_times_mean_free_path_along_best_axis_1e-16_ohm_m2": 10.7, "resistivity_times_mean_free_path_along_worst_axis_1e-16_ohm_m2": 11.2}, "ground_state": {"method": "r²SCAN", "program": "dft", "energy_above_hull_meV_per_atom": 90, "magnetic_order": "antiferromagnetic", "kind_of_order_is_decided_in_this_method": false}, "notes_on_the_results": {"notes": ["The plasma frequency is 4.11 eV in the ab plane and 4.39 along c, with a root mean square of 4.20. On their own k-mesh, these sums have 1.00 states per eV and atom at the Fermi level.", "The resistivity times λ is 11.2 × 10⁻¹⁶ Ω m² in the ab plane and 10.7 along c, with a harmonic mean of 11.1.", "The remaining notes are on the crystal's structure and ground state.", "The magnetic order is undecided, since the lowest states are too close to rank with confidence. DFT often gives a metal weak moments that the real one lacks, so this one's may not be real."]}, "run_times": {"this_property": ["r²SCAN single point with band energies, 5 runs (8 atoms, 1,400 k-points, spin-polarised): from 30 s (bands at 356 k-points) to 52 s (bands at 320 k-points) on 16 vCPUs (Intel Xeon), summing to 3.7 min.", "BoltzTraP2, band interpolation and Boltzmann transport, 3 runs (8 atoms, 16 bands): from 5 s (60 irreducible k-points) to 8 s (356 irreducible k-points) on 4 vCPUs (Intel Xeon), summing to 20 s.", "Together these used 60 vCPU-minutes."]}}